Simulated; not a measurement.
{"formula": "SrBiPuO6", "space_group": "P-31c", "property": "orbital make-up of the electronic states", "method": {"name": "r²SCAN+U (U = 1 eV on Pu), with Löwdin's projections of the states", "program": "dft", "known_error": "We haven't tested it with a U on an f shell, and without a U another choice of orbitals often changes a share by 10 to 60% of itself, and typically moves a centre by 0.1 eV, or by 0.3 for an early metal's d and 0.7 for a metal's p."}, "notes": ["The DFT code projects the states on free atoms' orbitals, made orthogonal by Löwdin's method, and our own script averages over energy, so counts and shares are approximate.", "A shell's centre is the mean energy of the middle 80% of its filled states, over all its element's atoms, and its marks are the means around their 10% and 90% points. Its count includes its share of the bonds, so a formally empty shell has one too.", "What a shell has below the lowest energy that is counted, as in the 2s bands of N, O and F, is left out, so its count can be short.", "Energies are from the valence-band top, and states are counted down to −12 eV, or −17 for Bi 6s. A shell may have gaps between its marks, so its centre is a mean and needn't be a level. Weight in a distant band can pull a mark far out, and the centre too.", "The U lowers the filled states of the shell that it acts on and raises the empty ones, so these figures depend on its size.", "In reality the 5f states of Pu are much changed by spin–orbit coupling and by correlation, which are left out, so their figures are only a rough guide.", "The shares of the highest filled and the lowest empty state are means over any states that are degenerate with them. Those within 0.3 eV can differ, since a flatter band nearby can outweigh that state.", "The rest of the states lies in shells that aren't named, such as most elements' outer s, or in no orbital, as between the atoms. Most metals' empty p shells aren't projected on, so their neighbours' counts and shares take in part of that weight.", "The empty d shell of Sr is projected on for the shares, and not for the counts.", "The d shells of Sr and Pu are wide enough to take in part of the neighbours' states, so their weight in the filled states can be too high.", "These states are calculated without spin–orbit coupling, which would split Bi 6p.", "The remaining notes are on the crystal's structure and ground state.", "With spin–orbit coupling a gap in r²SCAN+U is usually too narrow, so it needn't be nearer the real one than the gap without.", "r²SCAN+U can choose the wrong magnetic order, or give one to a crystal that really has none."], "caution": "The crystal's structure or ground state is in some doubt; see the notes after the results.", "values": {"filled_shells": {"Bi 6s": {"electrons_per_atom": 1.8, "centre_eV": -7.14, "lower_mark_eV": -9.8, "upper_mark_eV": -0.2}, "Bi 6p": {"electrons_per_atom": 1.2, "centre_eV": -3.38, "lower_mark_eV": -4.1, "upper_mark_eV": -1.3}, "Pu 6d": {"electrons_per_atom": 1.6, "centre_eV": -3.26, "lower_mark_eV": -5.3, "upper_mark_eV": -1.6}, "Pu 5f": {"electrons_per_atom": 4.7, "centre_eV": -1.71, "lower_mark_eV": -3.0, "upper_mark_eV": -0.6}, "O 2p": {"electrons_per_atom": 4.7, "centre_eV": -1.96, "lower_mark_eV": -3.8, "upper_mark_eV": -0.5}}, "shares_within_0.3_eV_of_the_valence_band_top_percent": {"O 2p": 65, "Bi 6s": 15, "Pu 5f": 10, "Pu 6d": 2, "Sr 4d": 2, "the rest": 6}, "shares_within_0.3_eV_of_the_conduction_band_bottom_percent": {"Pu 5f": 77, "O 2p": 18, "Bi 6p": 2, "Sr 4d": 1, "the rest": 2}, "shares_of_the_highest_filled_state_percent": {"O 2p": 72, "Bi 6s": 14, "Pu 5f": 5, "Pu 6d": 2, "the rest": 7}, "shares_of_the_lowest_empty_state_percent": {"Pu 5f": 79, "O 2p": 15, "Bi 6p": 3, "Sr 4d": 1, "the rest": 2}}, "structure": {"cell": {"a": 5.867, "c": 9.987}, "sites": [["Sr", "2b", 0, 0, 0], ["Bi", "2c", "1/3", "2/3", 0.25], ["Pu", "2d", "2/3", "1/3", 0.25], ["O", "12i", 0.0419, 0.3844, 0.64]], "relaxed_in": "r²SCAN+U (U = 1 eV on Pu)", "starting_structure": "a calculated one from the Alexandria database"}, "ground_state": {"method": "r²SCAN+U", "program": "dft", "energy_above_hull_meV_per_atom": 130, "magnetic_order": "antiferromagnetic"}, "notes_on_the_results": {"notes": ["The remaining notes are on the crystal's structure and ground state.", "The ground state's moments on plutonium are the spins alone, without the orbital moments that spin–orbit coupling brings. The real moments on plutonium, and their order, may be quite different, or they may vanish.", "The electrons with a U may settle in several states, and this is the lowest that a search found in this cell.", "The ground state's band edges weren't searched for again with spin–orbit coupling, so its gap with that may be too wide."]}, "run_times": {"this_property": ["r²SCAN+U single point with density of states, 2 runs (36 atoms, 45 k-points, 360-point k-mesh for the density of states, spin-polarised): 7.3 to 10 min each on 16 vCPUs (Intel Xeon).", "Of these, the runs added for the analysis of the shells (methods run: r²SCAN+U) used 2.7 vCPU-hours.", "Of these, the runs added for the analysis of the band edges (methods run: r²SCAN+U) used 1.9 vCPU-hours.", "A calculation may also rest on runs that weren't added for it."]}}